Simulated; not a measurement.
{"formula": "MnNiPd6", "space_group": "P4/mmm", "property": "magnetic moments under pressure", "method": {"name": "r²SCAN, from cells of slightly less and more volume with the shape and atoms relaxed, at 0 K", "program": "dft", "known_error": "In our tests of r²SCAN on three strongly magnetic metals, the net moment's fall with pressure was within 12% of the measured one in two of them, but three times too small in YFe₂, and in 29 crystals whose d ln m/d ln V was 1 or more, another meta-GGA found no magnetic order in half, and typically differed by a factor of two in the rest."}, "notes": ["The remaining notes are on the crystal's structure and ground state.", "r²SCAN can give a metal moments that are too large, or that the real one lacks, and can choose the wrong order."], "caution": "Some of these results are doubtful; see the notes after them.", "values": {"log_moment_slope_with_log_volume": 0.24, "hydrostatic_bulk_modulus_GPa": 172}, "structure": {"cell": {"a": 3.865, "c": 7.732}, "sites": [["Mn", "1a", 0, 0, 0], ["Ni", "1b", 0, 0, 0.5], ["Pd", "1c", 0.5, 0.5, 0], ["Pd", "1d", 0.5, 0.5, 0.5], ["Pd", "4i", 0, 0.5, 0.2554]], "relaxed_in": "r²SCAN", "starting_structure": "a calculated one from the Alexandria database"}, "ground_state": {"method": "r²SCAN", "program": "dft", "energy_above_hull_meV_per_atom": 37, "magnetic_order": "ferromagnetic"}, "notes_on_the_results": {"notes": ["With 2% less and more volume (steps of 0.02 in ln V), and the shape and atoms relaxed, in the same magnetic order, the pressure changes by +3.63 and −3.26 GPa, which is a bulk modulus of 172 GPa. Each 1% of volume changes a by 0.34% and c by 0.31%.", "The integral of the spin density's size, which is 0.95 μB per atom, changes by −0.51% when squeezed and by +0.44% when stretched, so d ln m/d ln V is 0.24. The net moment changes by −0.030 and +0.026 μB per formula unit.", "Its elastic constants didn't settle whether the structure is mechanically stable, and these results are for it with its symmetry kept."]}, "run_times": {"this_property": ["r²SCAN relaxation in a fixed cell, 5 runs (8 atoms, 810 k-points, spin-polarised): from 44 s (1 step) to 74 s (2 steps) on 16 vCPUs (AMD EPYC), summing to 5.0 min."]}}